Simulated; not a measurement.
{"formula": "SrAu2Sn3", "space_group": "C2/m", "property": "optical response and colour of a metal", "method": {"name": "r²SCAN", "program": "dft", "known_error": "In our tests on 21 metals, its reflectance near 633 nm missed the measured one by 4 percentage points in the median, but by 19 to 28 in copper, TiN and AuAl₂, and in an earlier test by 38 in VN."}, "notes": ["The spectrum is that of independent particles, without local fields or spin–orbit coupling. The free electrons' damping isn't calculated, but taken as 0.1 eV. The transitions between bands are smeared by 0.1 eV, and their lifetimes, which would smooth peaks and dips, are left out.", "A reflectance is a flat surface's at normal incidence, and the colour is that of its mirror reflection in daylight. They and ε are means over polarisations. The film is free-standing and has that mean ε, and the sunlight is AM1.5G. The sphere is far smaller than the wavelength, and a value for a range is a mean over photon energy.", "r²SCAN puts the filled d bands of Au too high, so any transitions from them begin too low, in a true metal by some tenths of an eV.", "The lowest plasmon is taken as the first energy at which ε₁ rises through zero with an ε₂ under 2, or under 5 if that zero is sharp. The strongest peak of energy loss can lie far higher. Over 8 eV ε₁ often grazes zero, so the plasmon can be many eV wide, and another zero could have counted. Its energy hasn't been tested against measurement.", "The remaining notes are on the crystal's structure and ground state.", "r²SCAN puts grey tin, the reference for Sn, about 0.1 eV per atom too far below white tin, the metal (against the real difference in Mehl et al., arXiv:2010.07168). So a metal's formation energy can be about 0.1 eV too high for each Sn atom, as our fit to measured intermetallics also finds, with a wide scatter. That changes its energy above the hull only where elemental Sn is a competing phase."], "structure": {"cell": {"a": 17.175, "b": 4.494, "c": 8.596, "beta": 110.36}, "sites": [["Sr", "4i", 0.1275, 0, 0.1091], ["Au", "4i", 0.1953, 0, 0.6474], ["Au", "4i", 0.5006, 0, 0.1641], ["Sn", "4i", 0.0298, 0, 0.6753], ["Sn", "4i", 0.3325, 0, 0.178], ["Sn", "4i", 0.3385, 0, 0.5611]], "relaxed_in": "r²SCAN", "starting_structure": "a calculated one from the Alexandria database"}, "values": {"unscreened_plasma_energy_of_free_electrons_eV": 4.13, "least_unscreened_plasma_energy_over_polarisations_eV": 3.12, "polarisation_of_plasmon_and_onset": "in the direction in which the crystal conducts best", "lowest_plasmon_eV": 12.05, "interband_onset_eV": null, "reflectance_percent": {"450 nm": 57, "550 nm": 57, "633 nm": 59, "650 nm": 60}, "permittivity_at_633_nm": {"ε1": -2.8, "ε2": 20}, "interband_ε2": {"0.5 eV": 62, "0.75 eV": 46, "1 eV": 34, "1.25 eV": 29, "1.5 eV": 24, "2 eV": 19, "3 eV": 14, "5 eV": 4.8}, "plasmonic_quality_−ε1/ε2_at_633_nm": 0.14, "colour_CIELAB": {"L*": 80, "a*": 1, "b*": 1, "C*": 1}, "sunlight_absorbed_by_an_opaque_piece_percent": 39, "daylight_through_a_10_nm_film_percent": 23, "width_of_hyperbolic_range_eV": 0.0, "absorption_of_a_small_sphere_in_water_um2_per_um3": {"400 to 700 nm": 15, "700 to 1350 nm": 4.8}, "mean_interband_ε2_from_800_to_2500_nm": 37}, "ground_state": {"method": "r²SCAN", "program": "dft", "energy_above_hull_meV_per_atom": 66, "magnetic_order": "none"}, "notes_on_the_results": {"notes": ["The free electrons' plasma energy is 4.13 eV (5.1 along b, 3.9 at 3° from a and 3.1 nearly perpendicular to the ab plane). The plasmon is given for light polarised in the direction in which the crystal conducts best. With the transitions between bands, the lowest plasmon lies at 12.05 eV, where that polarisation's ε₁ rises through zero and ε₂, with the free electrons' part, is 0.79.", "For light polarised in the direction in which the crystal conducts best, the ε₂ of the transitions between bands is already over 1 at 0.3 eV, the lowest energy that is looked at, so no onset is given. A clear window, in which it stays under 1 just above the plasmon, is looked for only where the plasmon lies under 5 eV.", "At 633 nm, by axis, ε is −12 + 19i at 4° from a, −5.9 + 18i along b and 9.7 + 23i nearly perpendicular to the ab plane. Depending on the polarisation, the reflectance runs from 51 to 68%, a contrast of 16 points by the unrounded values.", "The absorption of a small sphere of it in water has no strong, clear peak between 0.5 and 5 eV, but rises to 107 μm² per μm³ by 5 eV. The sphere's plasmon needs ε₁ near −3.5 and a small ε₂.", "From 0.90 eV to 2.52 eV, ε₁ is negative for one polarisation and positive for another. But to count as hyperbolic it has to be larger in size than ε₂ in both, and no such range is 0.05 eV wide. Within that stretch it comes nearest at 1.77 eV, where ε is −12 + 25i along a and 11 + 22i perpendicular to the ab plane."]}, "run_times": {"this_property": ["r²SCAN single point with independent-particle optics (12 atoms, 200 k-points, 100-point k-mesh for the optics, 188 bands, k·p interpolation between the k-points): 59 s on 16 vCPUs (AMD EPYC)."]}}